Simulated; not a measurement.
{"formula": "CdAlAsSe", "space_group": "R3m", "property": "vacancy", "of": {"defect": "Se vacancy", "charge": 0}, "method": {"name": "r²SCAN+rVV10 supercell, relaxed in a fixed cell", "program": "dft", "known_error": "In 25 pure metals the vacancy's energy was 0.3 eV from the measured one on average and up to 1.1 eV off, and five vacancies other than O's in compounds with a gap were 0.2 to 1.1 eV too low; no alloy or metallic compound was checked, and of magnetic compounds only two oxides, whose O vacancies were 0.3 and 0.9 eV too high."}, "notes": ["It is in a supercell of 64 atoms that repeats every 11.7 Å.", "In the compound the chemical potential of Se is at most its element's, and wherever it is lower, the vacancy costs less by as much.", "Only the neutral defect was calculated, though in a crystal with a gap a charged one may cost less.", "The remaining notes are on the crystal's structure and ground state.", "The gap in r²SCAN+rVV10 is typically 20 to 30% too narrow, by our tests."], "values": {"formation_energy_with_its_atom_put_in_its_element_eV": 2.65, "the_same_with_no_atom_moved_eV": 3.97, "element_as": "trigonal Se (space group P3_121)", "change_of_net_moment_muB": 0.0}, "structure": {"cell": {"a": 4.104, "c": 20.663}, "sites": [["Cd", "3a", 0, 0, 0], ["Al", "3a", 0, 0, 0.4935], ["As", "3a", 0, 0, 0.1254], ["Se", "3a", 0, 0, 0.6105]], "relaxed_in": "r²SCAN+rVV10", "starting_structure": "a calculated one, made by putting other elements into a structure from the Materials Project or the Crystallography Open Database and relaxing it with the learned potential PET-OMat"}, "ground_state": {"method": "r²SCAN+rVV10", "program": "dft", "energy_above_hull_meV_per_atom": 11, "magnetic_order": "none"}, "notes_on_the_results": {"notes": ["Relaxing moves the nearest atoms: 1 Al by 0.34 Å outwards; 3 Cd by 0.64 Å inwards. The distances that shorten by 0.4 Å or more, to under 3.6 Å, are 3 Cd–Cd from 4.10 to 2.97 Å.", "The crystal's gap in r²SCAN+rVV10 is 1.62 eV, and the vacancy leaves no level deep in it, and no free electrons or holes. Its filled levels lie in the valence band or near it, so any electrons that it frees lie that low, which doesn't rule out a deep donor.", "A learned potential (PET-OMat) gave DFT its first guess, and found no other low minimum by pushing the atoms around this vacancy. From the undistorted crystal, DFT reached the same energy."]}, "run_times": {"this_property": ["The learned potential PET-OMat, relaxations of a supercell with a vacancy (63 atoms, 1 defect position): 43 s on 16 vCPUs (AMD EPYC).", "r²SCAN+rVV10 relaxation in a fixed cell, 2 runs (4 k-points, 5 steps): 24 s (63 atoms) and 26 s (64 atoms) on 16 vCPUs (AMD EPYC).", "r²SCAN+rVV10 single point, 3 runs (63 atoms): from 21 s (4 k-points, spin-polarised) to 40 s (3×3×3 k-mesh) on 16 vCPUs (AMD EPYC), summing to 84 s.", "r²SCAN+rVV10 single point, 5 runs: from 3 s (4 atoms, 64 k-points) to 2.6 min (63 atoms, 4 k-points, spin-polarised) on 4 vCPUs, summing to 5.3 min.", "r²SCAN+rVV10 relaxation in a fixed cell (63 atoms, 4 k-points, 9 steps): 42 s on 16 vCPUs (AMD EPYC).", "Together these used 80 vCPU-minutes.", "Its runs, timed or not, include those on the perfect crystal, but not any shared ones behind its element's energy."]}}